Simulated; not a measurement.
{"formula": "Ag8GeTe6", "space_group": "P1", "property": "band gap", "method": {"name": "HSE06, without phonons or spin–orbit coupling, but for the values that name the coupling", "program": "dft", "known_error": "In our tests on 80 compounds of Cu or Ag, HSE06 missed the measured gap by 0.35 eV on average, and was usually too narrow."}, "notes": ["The change that spin–orbit coupling makes to the gap is from HSE06 made self-consistent with it.", "Coordinates of k are in the reciprocal axes of the conventional cell."], "caution": "Some of these results are doubtful; see the notes after them.", "structure": {"cell": {"a": 8.202, "b": 8.129, "c": 8.163, "alpha": 91.83, "beta": 118.54, "gamma": 119.48}, "sites": [["Ag", "1a", 0, 0, 0], ["Ag", "1a", -0.0357, 0.6981, 0.7384], ["Ag", "1a", 0.2261, 0.5934, 0.356], ["Ag", "1a", 0.3364, 0.9517, 0.2493], ["Ag", "1a", 0.4079, 0.1796, 0.9975], ["Ag", "1a", 0.5134, 0.5802, 1.0323], ["Ag", "1a", 0.5827, 0.29, 0.6225], ["Ag", "1a", 0.872, 0.2643, 0.9983], ["Ge", "1a", 0.9265, 0.1387, 0.5143], ["Te", "1a", 0.1606, 0.5218, 0.6594], ["Te", "1a", 0.1583, 0.9923, 0.592], ["Te", "1a", 0.3946, 0.3833, 0.2765], ["Te", "1a", 0.6356, 0.9865, 0.1344], ["Te", "1a", 0.6614, 0.9722, 0.6339], ["Te", "1a", 0.8688, 0.6071, 1.0228]], "relaxed_in": "r²SCAN+rVV10", "starting_structure": "a calculated one from the Alexandria database"}, "values": {"band_gap_eV": 0.4, "gap_type": "direct", "valence_top_at": "Γ", "conduction_bottom_at": "Γ", "least_direct_gap_eV": 0.4, "band_gap_with_spin_orbit_eV": 0.24, "least_direct_gap_with_spin_orbit_eV": 0.24}, "measured": ["Measured on Ag8GeTe6 (F-43m): optical gap 0.43 eV (293 K, absorption edge).", "Measured on Ag8GeTe6 (F-43m): optical gap 0.47 eV (295 K, absorption edge)."], "ground_state": {"method": "r²SCAN+rVV10", "program": "dft", "energy_above_hull_meV_per_atom": 14, "band_gap_eV": 0.1, "band_gap_with_spin_orbit_eV": 0.0, "magnetic_order": "none"}, "notes_on_the_results": {"notes": ["The valence bands are as high at a point near k = (0.14, 0, −0.1), to within 0.01 eV.", "In so narrow a gap the coupling may have inverted the bands, which this calculation doesn't check.", "The remaining notes are on the crystal's structure and ground state.", "The crystal's relaxation moved far from the starting structure.", "The crystal lies 14 meV per atom above another structure of this formula, one built by analogy with a form of Ag₈GeS₆, in space group Pna2_1."]}, "run_times": {"this_property": ["HSE06 single point with band energies, 2 runs (15 atoms, 48 k-points): 90 s (bands at 7 k-points) and 2.4 min (bands at 5 k-points) on 32 vCPUs (Intel Xeon).", "HSE06 single point with band energies, 4 runs (15 atoms): from 62 s (12 k-points, bands at 7 k-points) to 2.5 min (3×3×3 k-mesh, bands at 7 k-points) on 16 vCPUs (Intel Xeon), summing to 6.5 min.", "HSE06 single point (15 atoms, 48 k-points): 93 s on 32 vCPUs (Intel Xeon).", "HSE06 single point, 2 runs (15 atoms): 34 s (12 k-points) and 1.7 min (3×3×3 k-mesh) on 16 vCPUs (Intel Xeon).", "HSE06+SOC single point with band energies, 5 runs (15 atoms, 3×3×3 k-mesh): from 18 min (bands at 7 k-points) to 28 min (bands at 15 k-points) on 16 vCPUs (Intel Xeon), summing to 1.9 h.", "Together these used 35 vCPU-hours."]}}